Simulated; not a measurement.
{"molecule": "AlBr3(py)", "what": "The cross section and rate for the ionisation of tribromo(pyridine)aluminium by electrons, with its polarisability, in the gas", "formula": "C5H5AlBr3N", "ligands": {"py": "pyridine"}, "about": "Each species is calculated as one molecule in vacuum, in its lowest form found. Molecules are chosen to fill series, and some have never been made.", "series": ["The ions of MBr3(py), in the gas", "The ions of Al(py)X3, in the gas", "The ions of AlBr3L (L neutral), in the gas"], "method": {"structure": "The lowest form found of the neutral, a singlet, from starts that the learned potential OrbMol-v2 proposed. It was relaxed in ωB97X-D3(BJ), in PySCF.", "cross_section": "The binary-encounter-Bethe (BEB) model of Kim and Rudd (Phys. Rev. A 50, 3954), a formula with no fitted constant, on the binding and kinetic energies of Hartree–Fock orbitals from PySCF 2.15.1. Those are in def2-TZVP. The level with the largest share (94%) of the orbital that ωB97X-D3(BJ)'s ion lacks is moved to ωB97M-V's vertical ionisation energy, as is any that lies above that, and the others keep Hartree–Fock's energies, which are often too deep. The rates depend strongly on those levels, so they're rougher than the peak. It's the total over all the ions that a collision gives, but leaves out excitation followed by autoionisation. Orbitals of like energies are listed together. Atoms beyond Ne have that basis uncontracted, and SBKJC core potentials, after Huo and Kim (Chem. Phys. Lett. 319, 576). Ionisation from those cores is left out.", "on_G₀W₀'s_levels": "The same sum, on ωB97X-D3(BJ)'s orbitals in that basis, with their binding energies from PySCF's G₀W₀ (density-fitted, by analytic continuation), and with no level moved. Each estimates a band of the photoelectron spectrum, without spin–orbit coupling, though beyond about 20 eV a real band often breaks up into satellites. Levels that DFT puts deeper than 40 eV only keep DFT's energies, and are marked so. A level's make-up is Löwdin's, in the free atoms' orbitals.", "dipole_and_polarisability": "ωB97M-V without its VV10 term, in PySCF, with all electrons in x2c-TZVPPall and diffuse functions. The polarisability is the electronic part alone, from the dipole in small static fields."}, "checks_against_measurements": ["On 13 measured peak cross sections of main-group molecules (etchants, CO2 and halides of Si, Ga, Ge and Sn), BEB on Hartree–Fock's levels is off by a mean of 1.54 Å² (20.6%), and it misses the limits that were set beforehand (20% in values, 50% in their differences, and 85% of those with the right sign). Its mean signed error is -9.8%, and its largest is 3.71 Å². Its differences between related molecules are 38% off, and 10 of the 11 that are clearly not zero have the right sign. On those 13, BEB on G₀W₀'s levels is off by 22.7%, and misses the limits too. On 7 more (alcohols, oxides of nitrogen and C2H2), which are too few to judge, the two are off by 12.5% and 20.6%, or 16.1% and 19.5% with a rough value for SiMe4.", "The rates, and the cross sections away from the peak, aren't checked.", "On 240 measured photoelectron bands up to 20 eV, of 50 small closed-shell molecules with no metal (matched in order), G₀W₀ is off by a mean of 0.24 eV (1.6%) and at most 1.0 eV, which passes the limit of 3% that was set beforehand. On 58 measured first bands of closed shells, many with heavy atoms, G₀W₀ is off by a mean of 0.15 eV (1.3%) and at most 0.5 eV, which passes the limit of 3% that was set beforehand. Radicals' aren't checked.", "On 16 measured polarisabilities (of hydrides, halides, three metallocenes and OsO4), ωB97M-V is off by a mean of 0.31 Å³ (3.6%), which passes the limit of 6% that was set beforehand, as do its trends. It had no case like this one, so this counts as unchecked."], "vertical_ionisation_energy_eV": {"ωB97M-V": 9.71, "PBE0-D3(BJ)": 9.23, "r²SCAN-D4": 9.02, "B2GP-PLYP-D3(BJ)": 9.59, "CCSD(T)": 9.82}, "Hartree–Fock_orbitals_[binding_eV,kinetic_eV,electrons]": [[10.4, 18.7, 2, "moved to the ionisation energy"], [10.7, 19.4, 4], [10.9, 24.3, 2], [11.2, 18.0, 4], [11.2, 21.4, 2], [12.1, 24.7, 2], [12.5, 17.1, 2], [12.7, 22.6, 2], [13.7, 26.9, 2], [15.3, 31.9, 2], [15.7, 38.3, 2], [16.9, 29.9, 2], [18.0, 33.9, 4], [19.2, 35.7, 2], [19.8, 42.2, 2], [21.5, 27.7, 2], [25.0, 42.3, 4], [27.1, 13.3, 4], [27.6, 12.3, 2], [29.9, 44.1, 2], [31.3, 43.9, 2], [36.5, 49.6, 2], [308.0, 435.9, 10], [426.1, 601.9, 2]], "BEB_cross_section_Å²": {"10 eV": 0.0544, "12 eV": 1.27, "15 eV": 5.01, "20 eV": 10.8, "30 eV": 18.6, "50 eV": 24.6, "70 eV": 25.5, "100 eV": 24.3, "200 eV": 18.7, "500 eV": 10.7, "1000 eV": 6.42}, "its_peak": {"eV": 68, "Å²": 25.5}, "BEB_rate_coefficient_for_Maxwellian_electrons_m³_per_s": {"kT = 2 eV": {"value": 7.5e-16, "with_the_methods'_highest_and_lowest_ionisation_energies": [7.4e-16, 8.6e-16]}, "kT = 3 eV": {"value": 6.2e-15, "with_the_methods'_highest_and_lowest_ionisation_energies": [6.1e-15, 6.7e-15]}, "kT = 5 eV": {"value": 3.9e-14, "with_the_methods'_highest_and_lowest_ionisation_energies": [3.9e-14, 4.1e-14]}, "kT = 10 eV": {"value": 1.9e-13, "with_the_methods'_highest_and_lowest_ionisation_energies": [1.9e-13, 2e-13]}}, "on_G₀W₀'s_levels": {"G₀W₀_levels_[binding_eV,kinetic_eV,electrons,make-up]": [[9.9, 18.9, 2, "100% Br 4p"], [10.2, 18.9, 4, "98% Br 4p"], [10.6, 18.6, 6, "93% Br 4p"], [11.1, 30.2, 2, "93% C 2p"], [11.6, 20.6, 2, "72% Br 4p"], [11.8, 17.3, 2, "85% Br 4p"], [12.3, 29.4, 2, "59% C 2p, 20% N 2p"], [12.7, 32.9, 2, "37% Br 4p, 24% N 2p"], [14.1, 27.3, 2, "33% C 2p, 32% Br 4p"], [14.5, 38.8, 2, "61% C 2p, 29% H 1s"], [15.4, 31.1, 2, "57% C 2p, 38% N 2p"], [16.4, 34.2, 4, "55% C 2p"], [17.5, 36.3, 2, "39% C 2p, 38% H 1s"], [17.7, 42.5, 2, "74% C 2p"], [19.4, 27.7, 2, "48% C 2p, 22% H 1s"], [22.1, 43.1, 4, "42% C 2p, 29% C 2s"], [23.2, 13.3, 6, "85% Br 4s"], [25.8, 45.0, 2, "58% C 2s"], [26.7, 44.9, 2, "55% C 2s, 26% C 2p"], [30.9, 50.2, 2, "39% N 2s, 31% C 2s"], [281.8, 435.4, 10, "99% C 1s", "DFT's"], [394.7, 601.3, 2, "100% N 1s", "DFT's"]], "BEB_cross_section_Å²": {"10 eV": 0.0254, "12 eV": 1.83, "15 eV": 6.12, "20 eV": 12.7, "30 eV": 21.4, "50 eV": 27.7, "70 eV": 28.4, "100 eV": 26.9, "200 eV": 20.5, "500 eV": 11.7, "1000 eV": 6.99}, "its_peak": {"eV": 65, "Å²": 28.5}, "BEB_rate_coefficient_for_Maxwellian_electrons_m³_per_s": {"kT = 2 eV": 9.6e-16, "kT = 3 eV": 7.6e-15, "kT = 5 eV": 4.6e-14, "kT = 10 eV": 2.2e-13}, "agreement": "Its first level, at 9.86 eV, is 1% above ωB97M-V's vertical ionisation energy without its spin–orbit shift. Its peak is 12% above that on Hartree–Fock's levels, and its rate at kT = 3 eV is 23% above theirs."}, "in_ωB97M-V": {"dipole_moment_D": 8.91, "mean_polarisability_Å³": 22.3}, "atoms_in_ωB97X-D3(BJ)_Å": "Al 0.000 0.000 0.000; Br 0.579 -2.011 0.878; Br 0.701 1.813 1.172; Br -2.141 0.159 -0.737; C 1.895 -0.797 -2.099; C 2.618 -0.656 -3.277; C 2.450 0.502 -4.034; C 1.561 1.482 -3.588; C 0.875 1.269 -2.402; N 1.044 0.149 -1.677; H 1.981 -1.679 -1.460; H 3.302 -1.448 -3.589; H 3.006 0.642 -4.965; H 1.398 2.404 -4.149; H 0.166 1.998 -2.002", "run_times": ["ωB97X-D3(BJ) relaxations of a neutral species, with its vibrations, and its single points in four functionals and with spin–orbit coupling, and its ions at that structure, its Hartree–Fock orbitals and its dipole in small fields, in PySCF (15 atoms): 1,185 s on 16 vCPUs (Intel Xeon).", "ωB97X-D3(BJ) single points of a neutral and its cation, with the neutral's Hartree–Fock orbitals and G0W0 levels, in PySCF (15 atoms): 479 s on 16 vCPUs (AMD EPYC)."]}